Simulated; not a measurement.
{"material": "amorphous Sn₆₃Ga₂₇Zn₁₀ oxide", "nominal_atomic_percent": {"Ga": 9.76, "O": 63.83, "Sn": 22.78, "Zn": 3.62}, "how_its_cells_were_made": "The learned potential PET-MAD-S 1.6 cooled 6 melts of about 101 atoms (starting temperature 3100 to 3500 K) at 67 to 78 K/ps, with its pressure corrected to DFT's, to 45% of their starting temperature, and then to 300 K in a few ps. VASP, in r²SCAN+rVV10 without spin, then relaxed each glass's atoms and volume at 0 K. Springs kept the hot anions from pairing. So fast a quench leaves more disorder than a real glass has, and the composition may really crystallise or unmix.", "cells": 6, "density": {"method": "The volume that VASP's r²SCAN+rVV10 gave after the learned potential's quench.", "known_error": "It was 4% from the measured density (root mean square) in 45 oxide glasses and dense films.", "g_per_cm3": 6.2}, "thermal_conductivity": {"method": "Calculated by the harmonic theory of Allen and Feldman, in r²SCAN+rVV10 without spin, by our plane-wave PAW DFT code. That relaxed each cell's atoms again at its volume, to 0.003 eV/Å, and found its force constants by perturbation theory, at 500 eV and Γ. They were interpolated to 4×4×4 wavevectors, with the long-ranged forces of the Born charges. A mode's diffusivity sums its couplings to the others by the heat flux, and we gave that sum's delta function a Gaussian's standard deviation of 1 to 1.1 meV, which is four spacings of the lower half of the modes. The modes have Bose–Einstein statistics, and the structure is frozen at every temperature. Anharmonicity, the long free paths of sound waves, any electrons' heat and a film's interfaces are left out.", "known_error": "It usually reads low, and it failed its check on films. For about 55 bulk oxide glasses at room temperature, it gave a median 0.8 of the measured value, and 0.65 to 1.1 for eight in ten. About a quarter of those were measured as diffusivities, which we multiplied by our own heat capacities. For 19 oxide and nitride films the median was 0.8 too, but that range was 0.5 to 1.6, and it predicted the changes between one laboratory's films no better than assuming none. In–Zn and In–Ga–Zn oxides read 0.45 to 0.75, and no oxide of Hf or Zr could be checked. Other temperatures are nearly unchecked, and the cold values can be much lower still, as Si₃N₄'s was at 100 K.", "numerical_tests": "In tests on three to fourteen oxide cells each, other k-points, a higher cutoff or HSE06 moved the value at 300 K by under 2%. Twice the atoms moved Al₂O₃'s by 2%, and SiO₂'s by −1 ± 8%. VASP's force constants, with our own sum, agreed within 3% in two cells.", "at_300_k_w_per_m_k": 0.813, "its_standard_error_over_the_cells": 0.01, "by_cell_at_300_k_w_per_m_k": {"1": 0.824, "2": 0.863, "3": 0.77, "4": 0.802, "5": 0.812, "6": 0.807}, "thermal_diffusivity_at_300_k_mm2_per_s": 0.324, "by_temperature_w_per_m_k": {"100 K": 0.44, "150 K": 0.587, "200 K": 0.69, "250 K": 0.762, "300 K": 0.813, "400 K": 0.876, "500 K": 0.911, "600 K": 0.932}}, "minimum_thermal_conductivity": {"method": "Cahill and Pohl's formula, for comparison, with the speeds of sound from Voigt's averages of VASP's r²SCAN+rVV10 elastic constants. For those a learned potential proposed how the ions follow a strain.", "known_error": "For about 75 oxides and nitrides, the value at 300 K was a median 1.0 times the measured one, and 0.7 to 1.6 for eight in ten. Such cells' Young's moduli average about a fifth under the measured ones, so the speeds are probably a tenth low.", "longitudinal_and_transverse_speeds_km_per_s": [5.31, 2.75], "at_300_k_w_per_m_k": 0.99, "at_high_temperature_w_per_m_k": 1.1}, "thermodynamics": {"method": "Our harmonic sums over the same r²SCAN+rVV10 modes of our DFT code, at constant volume.", "known_error": "They weren't checked against measurements. They leave out anharmonicity, expansion, the glass transition and the configurational entropy.", "heat_capacity_j_per_g_k": {"100 K": 0.168, "150 K": 0.252, "200 K": 0.318, "250 K": 0.368, "300 K": 0.404, "400 K": 0.452, "500 K": 0.478, "600 K": 0.495}, "vibrational_entropy_at_300_k_j_per_k_and_mole_of_atoms": 19.7, "zero_point_energy_mev_per_atom": 68.8}, "vibrations": {"method": "Our sums over the same harmonic r²SCAN+rVV10 modes and Allen–Feldman diffusivities of our DFT code, with the cells pooled. A participation ratio is 1 where all atoms share a mode's energy equally.", "known_error": "They weren't checked against measurements. In four cells of various glasses, VASP's wavenumbers agreed within about 5 cm⁻¹ (root mean square). So small a cell describes the lowest band poorly, and overstates a localised mode's participation ratio.", "columns": ["per cent of the modes", "their mean diffusivity in mm²/s", "per cent of the conductivity at 300 K", "their mean participation ratio at Γ", "per cent of the infrared intensity at Γ, by the Born charges of every cell"], "by_wavenumber_per_cm": {"0 to 50": [1.3, 1.023, 5.6, 0.17, 0.2], "50 to 100": [6.9, 0.527, 14.8, 0.27, 1.0], "100 to 150": [10.2, 0.437, 17.8, 0.32, 1.7], "150 to 200": [9.6, 0.402, 15.0, 0.38, 4.1], "200 to 250": [9.4, 0.323, 11.4, 0.4, 6.2], "250 to 300": [8.5, 0.268, 8.1, 0.39, 7.5], "300 to 350": [6.7, 0.222, 5.0, 0.35, 8.3], "350 to 400": [5.0, 0.179, 2.9, 0.26, 7.4], "400 to 450": [5.5, 0.197, 3.2, 0.25, 11.0], "450 to 500": [6.1, 0.239, 3.9, 0.25, 12.5], "500 to 550": [5.9, 0.244, 3.6, 0.25, 10.9], "550 to 600": [5.6, 0.238, 3.0, 0.25, 9.6], "600 to 650": [5.2, 0.226, 2.4, 0.21, 8.0], "650 to 700": [4.8, 0.213, 1.9, 0.2, 4.7], "700 to 750": [4.9, 0.145, 1.2, 0.14, 3.7], "750 to 800": [3.0, 0.083, 0.4, 0.07, 2.1], "800 to 850": [1.0, 0.032, 0.0, 0.03, 0.8], "850 to 900": [0.2, 0.013, 0.0, 0.02, 0.3]}}, "dielectric_response": {"method": "Perturbation theory in r²SCAN+rVV10 by our DFT code, on a shifted 2×2×2 mesh, with the ions' part from the harmonic modes at Γ. One soft mode can dominate that part in a cell, so these are medians over every cell.", "known_error": "These weren't themselves checked against measurements. In 356 oxide cells both constants were a median 2% above those of a method in VASP, whose static constant erred by about 25% against measured oxides. That one was 1.6 to 1.8 times too high for five of nine films with much La or Zr, and only 0.4 to 0.6 of the four highest measured constants, those of Nb₂O₅, SrTa₂O₆, LaLuO₃ and a bismuth borate.", "electronic_dielectric_constant": 4.13, "static_dielectric_constant": 14.8, "mean_born_charges_e": {"Ga": 3.05, "O": -2.04, "Sn": 4.06, "Zn": 2.27}}, "run_times": ["r²SCAN+rVV10 relaxation, perturbation theory with a field and Allen–Feldman sums in our DFT code, 6 runs (100 to 102 atoms): 529 to 818 s each on 16 vCPUs (AMD EPYC)."]}